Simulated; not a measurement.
{"formula": "Ca2SnSbO6", "space_group": "P2_1/m", "property": "relaxed structure and formation energy", "method": {"name": "r²SCAN", "program": "dft", "known_error": "On oxides and halides in our tests, it missed measured formation enthalpies by 0.07 eV per atom and volumes by 1% on average. Its competing phases and elements may have used any of our builds. Put on one zero, their energies agreed within 0.13 meV per atom in nine of ten, but about one magnetic run in fifty ended in another state."}, "notes": ["A learned potential took the relaxation's first steps, and DFT finished it. No distortion of lower symmetry was looked for, except any that an order of spins or orbitals brings, so the crystal may be unstable against one.", "The values with spin–orbit coupling rest on a further run, with no atom moved. All the others leave it out.", "The hull is built from a list of measured and predicted phases of these elements, in the same method. Most of those were relaxed by a learned potential and then loosely by DFT, which in a few left the potential's cell as it was.", "The states at the Fermi level are averaged over about 0.1 eV.", "A label such as Ca1 counts that element's sites, in the structure's order.", "Our list of phases has no other structure of this formula, so none was compared.", "The relaxed crystal is itself among the listed phases, one from the Materials Project."], "caution": "Some of these results are doubtful; see the notes after them.", "structure": {"cell": {"a": 5.56, "b": 8.008, "c": 5.771, "beta": 90.08}, "sites": [["Ca", "2e", 0.0153, 0.25, 0.4418], ["Ca", "2e", 0.4836, 0.25, 0.9465], ["Sn", "2a", 0, 0, 0], ["Sb", "2d", 0.5, 0, 0.5], ["O", "2e", 0.6002, 0.25, 0.5369], ["O", "2e", 0.8898, 0.25, 0.0427], ["O", "4f", 0.1943, 0.0573, 0.7022], ["O", "4f", 0.3008, 0.0572, 0.1986]], "relaxed_in": "r²SCAN", "before_relaxation": {"source": "a calculated one from the Materials Project", "space_group": "P2_1/m", "cell": {"a": 5.622, "b": 8.105, "c": 5.824, "beta": 90.03}, "sites": [["Ca", "2e", 0.0143, 0.25, 0.4436], ["Ca", "2e", 0.4877, 0.25, 0.949], ["Sn", "2a", 0, 0, 0], ["Sb", "2d", 0.5, 0, 0.5], ["O", "2e", 0.6002, 0.25, 0.5382], ["O", "2e", 0.8906, 0.25, 0.0453], ["O", "4f", 0.1918, 0.0567, 0.6994], ["O", "4f", 0.3033, 0.0565, 0.1965]]}}, "values": {"formation_energy_eV_per_atom": -2.31, "energy_above_hull_meV_per_atom": 112, "cohesive_energy_eV_per_atom": 5.01, "band_gap_eV": 0.0, "states_at_fermi_level_per_eV_per_atom": 0.09, "unenhanced_sommerfeld_coefficient_mJ_per_K2_per_mol_of_atoms": 0.22, "density_g_per_cm3": 5.39, "volume_Å3_per_atom": 12.85, "magnetic_order": "none", "formation_energy_with_spin_orbit_eV_per_atom": -2.303, "band_gap_with_spin_orbit_eV": 0.0, "states_at_fermi_level_with_spin_orbit_per_eV_per_atom": 0.09, "dimensions_of_bonding": 3, "is_polar": false, "nearest_neighbours_Å": {"Sn–O": 2.08, "Sb–O": 2.09, "Ca–O": 2.33}, "neighbours": {"Ca1 and Ca2": "8 O at 2.33 to 2.86 Å [1 more O at 3.30 to 3.35 Å]", "Sn": "6 O (4 at 2.08 and 2 at 2.11 Å) [SnO₆ octahedron]", "Sb": "6 O (2 at 2.09 and 4 at 2.11 Å) [SbO₆ octahedron]", "O1": "2 Sb at 2.09 Å (147° apart) and 2 Ca at 2.37 and 2.45 Å", "O2": "2 Sn at 2.11 Å (143° apart) and 2 Ca at 2.33 and 2.41 Å", "O3 and O4": "1 Sn at 2.08 Å, 1 Sb at 2.11 Å and 3 Ca at 2.35 to 2.86 Å"}, "shortest_distances_of_other_pairs_Å": {"Ca–Sn": 3.24, "Ca–Sb": 3.26, "Ca–Ca": 3.87}, "lowest_mixture_of_other_formulas": [{"formula": "CaSnO3", "space_group": "Pnma", "share_of_atoms": 0.5, "formation_energy_eV_per_atom": -2.5, "structure_is_from": "the Materials Project"}, {"formula": "Ca2Sb2O7", "space_group": "Imma", "share_of_atoms": 0.275, "formation_energy_eV_per_atom": -2.36, "structure_is_from": "the Materials Project"}, {"formula": "Ca2Sb2O5", "space_group": "Pnma", "share_of_atoms": 0.225, "formation_energy_eV_per_atom": -2.322, "structure_is_by_analogy": true}], "energy_above_that_mixture_meV_per_atom": 112}, "notes_on_the_results": {"notes": ["Through its 8 O, Ca1 shares faces with 2 Sn, edges with 4 Ca and 4 Sb, and corners with 6 Ca and 2 Sn. Through its 8 O, Ca2 shares faces with 2 Sb, edges with 4 Ca and 4 Sn, and corners with 6 Ca and 2 Sb. Through its 6 O, Sn shares faces with 2 Ca, edges with 4 Ca, and corners with 2 Ca, 2 Sn (Sn–O–Sn 143°) and 4 Sb. Through its 6 O, Sb shares faces with 2 Ca, edges with 4 Ca, and corners with 2 Ca, 4 Sn and 2 Sb (Sb–O–Sb 147°).", "The formation energy is relative to fcc Ca, grey Sn, rhombohedral Sb and O₂ molecules.", "No moments survive from a start with parallel spins.", "Its electrons could fill whole bands, but these overlap the next by at least 1.31 eV.", "By the formula's charges, its Sb has a partly filled s shell, so in the real crystal those ions may split into two valences and open a gap. In our tests BaBiO₃, SrBiO₃ and BiO₂ were metals with one Bi site, but had gaps in lower forms with two."]}, "run_times": {"relaxation_and_ground_state": ["The learned potential PET-MAD, first guess at the structure, which DFT may not use (20 atoms): 13 s on 4 vCPUs (AMD EPYC).", "r²SCAN single point, 2 runs (20 atoms): 15 s (72 k-points, light settings) and 18 s (36 k-points, spin-polarised) on 4 vCPUs (AMD EPYC).", "r²SCAN single point, 2 runs (20 atoms): 7 s (72 k-points, spin-polarised, light settings) and 17 s (350 k-points) on 16 vCPUs (AMD EPYC).", "r²SCAN relaxation (20 atoms, 150 k-points, 5 steps): 17 s on 16 vCPUs (AMD EPYC).", "r²SCAN single point with band energies (20 atoms, 200 k-points, bands at 232 k-points): 28 s on 16 vCPUs (AMD EPYC).", "r²SCAN single point with density of states (20 atoms, 84 k-points, 672-point k-mesh for the density of states): 16 s on 16 vCPUs (AMD EPYC).", "r²SCAN+SOC single point with density of states (20 atoms, 84 k-points, 672-point k-mesh for the density of states): 59 s on 16 vCPUs (AMD EPYC).", "Together these used 41 vCPU-minutes."]}}